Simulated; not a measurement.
{"formula": "Ra2CoReO6", "space_group": "Fm-3m", "property": "electric field gradients and quadrupole couplings", "method": {"name": "r²SCAN+U (U = 2.3 eV on Co)", "program": "dft", "known_error": "In our tests on 74 crystals, none a known magnet or with a U, 83 quadrupole couplings lay typically 10% from the measured ones, but small ones can be far off, and in four salts with nearly degenerate d orbitals Fe's Mössbauer splittings were mostly 1.6 to 3 times too large."}, "notes": ["The gradients are for atoms at rest. Vzz is the tensor's principal value of largest size. A coupling is the size of eQVzz/h, for the isotope's tabulated quadrupole moment Q (Stone, IAEA, INDC(NDS)-0833, 2021).", "Spin–orbit coupling is left out, which can move the gradients at and beside Re. In our tests it moved some heavy elements' by next to nothing, and Bi's in Bi₂Se₃ by over half.", "We haven't compared a gradient at Ra with measurement, so the known error doesn't cover it.", "The gradients are those of the magnetic state, whose order, uneven filling of the orbitals or slight distortion can give a site a gradient or an asymmetry that the structure's symmetry forbids. Where it makes a site's atoms differ, the largest is given. An NQR line leaves out the hyperfine field of that order, which would split it.", "The remaining notes are on the crystal's structure and ground state.", "Nearly all the compounds of Ra from which the hull is built are copies of like elements' compounds, so a missing competing phase is likelier than usual.", "The ground state's two gaps alone don't show whether spin–orbit coupling has inverted the bands.", "The magnetic orders were compared without spin–orbit coupling, which is strong on Re, and can change which is lowest.", "r²SCAN+U can choose the wrong magnetic order, or give one to a crystal that really has none."], "caution": "The crystal's structure or ground state is in some doubt; see the notes after the results.", "structure": {"cell": {"a": 8.218}, "sites": [["Ra", "8c", 0.25, 0.25, 0.25], ["Co", "4a", 0, 0, 0], ["Re", "4b", 0.5, 0.5, 0.5], ["O", "24e", 0.265, 0, 0]], "relaxed_in": "r²SCAN+U (U = 2.3 eV on Co)", "starting_structure": "a guess, made by putting other elements into another crystal's structure, with its cell estimated from like compounds, by learned potentials and a fit to DFT's volumes"}, "values": {"sites": {"Ra": {"Vzz_1e21_V_per_m2": -4.88, "asymmetry": 0.0}, "Co": {"Vzz_1e21_V_per_m2": 8.11, "asymmetry": 0.0, "isotope": "59Co", "quadrupole_coupling_size_MHz": 82.4, "highest_NQR_line_MHz": 17.6}, "Re": {"Vzz_1e21_V_per_m2": null}, "O": {"Vzz_1e21_V_per_m2": 4.93, "asymmetry": 0.34, "Vzz_axis": "along ⟨100⟩ (towards a neighbouring Re)", "isotope": "17O", "quadrupole_coupling_size_MHz": 3.05, "highest_NQR_line_MHz": 0.895}}}, "ground_state": {"method": "r²SCAN+U", "program": "dft", "energy_above_hull_meV_per_atom": 31, "magnetic_order": "ferrimagnetic"}, "notes_on_the_results": {"notes": ["In 10²¹ V/m², Vzz comes out as −20.8 (asymmetry 0.00) at Re. That isn't given as a value, since this run lacks the harder PAW data that we use for that element.", "By Löwdin's projections, O's p orbital along the axis of Vzz holds 1.60 electrons, and the two across it 1.68 each on average. These counts move charge from anions to cations, so they compare only between sites with like neighbours, and to about 0.03 electron. In our tests an imbalance of under 0.2 electron followed the gradient poorly.", "The remaining notes are on the crystal's structure and ground state.", "The lowest calculated mixture of competing phases rests on the fitted energy of Co, with which that metal's compounds are usually off by 0.1 eV for each of its atoms, and seldom by over 0.3. Alloys and other metal-rich compounds of Co are left out in r²SCAN+U, and one of them might lower the mixture.", "The electrons with a U may settle in several states, and this is the lowest that a search found in this cell.", "The crystal has moments on Re, which has no U, and in our tests on such compounds so narrow a gap in r²SCAN+U was typically a seventh of HSE06's."]}, "run_times": {"this_property": ["r²SCAN+U single point with electric field gradients, 2 runs (10 atoms, spin-polarised): 44 s (11×11×11 k-mesh) and 90 s (14×14×14 k-mesh) on 16 vCPUs (Intel Xeon).", "r²SCAN+U single point (10 atoms, 8×8×8 k-mesh, spin-polarised): 39 s on 4 vCPUs (AMD EPYC).", "Together these used 38 vCPU-minutes."]}}